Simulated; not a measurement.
{"formula": "Ba2HoPaO6", "space_group": "Fm-3m", "property": "band gap", "method": {"name": "HSE06, without phonons or spin–orbit coupling, but for the values that name the coupling", "program": "our DFT code", "known_error": "In our three tests on gaps that end in an empty f level, HSE06 without spin–orbit coupling lay 0 to 1.1 eV above the measured optical gap."}, "notes": ["HSE06's band edges were sought on its k-mesh, at points where the ground state's bands lie at or near their edges, and where its own levels pointed to a narrower gap. So a place that symmetry doesn't fix is usually taken from those bands, and is only rough.", "Real 4f levels can lie within the gap, and absorb light below it.", "Coordinates of k are in the reciprocal axes of the conventional cell.", "The remaining notes are on the crystal's structure and ground state.", "Few compounds of Pa have been made, so a missing competing phase is likelier than usual.", "Ho is calculated as trivalent, with its 4f electrons held in the core, so their moment and levels are left out. Its PAW file is pslibrary's, regenerated with an added f projector that was set by agreement with VASP.", "The ground state's values with spin–orbit coupling are our DFT code's without it, plus the changes that VASP finds in r²SCAN, since our DFT code can't add it with our PAW files that hold 4f electrons in the core."], "caution": "The crystal's structure or ground state is in some doubt; see the notes after the results.", "values": {"band_gap_eV": 5.49, "gap_type": "indirect, but nearly direct", "valence_top_at": "near k = (1, 0.29, 0)", "conduction_bottom_at": "near k = (0.67, 0, 0)", "least_direct_gap_eV": 5.51, "least_direct_gap_at": "X", "band_gap_with_spin_orbit_eV": 5.12, "least_direct_gap_with_spin_orbit_eV": 5.16}, "structure": {"cell": {"a": 8.777}, "sites": [["Ba", "8c", 0.25, 0.25, 0.25], ["Ho", "4a", 0, 0, 0], ["Pa", "4b", 0.5, 0.5, 0.5], ["O", "24e", 0.2531, 0, 0]], "relaxed_in": "r²SCAN", "starting_structure": "a calculated one from the Materials Project"}, "ground_state": {"method": "r²SCAN", "program": "our DFT code", "energy_above_hull_meV_per_atom": 0, "band_gap_eV": 3.88, "band_gap_with_spin_orbit_eV": 3.51, "magnetic_order_without_4f_moments": "none"}, "notes_on_the_results": {"notes": ["The gap with spin–orbit coupling is HSE06's, less the 0.37 eV that the coupling takes from the gap in VASP's r²SCAN on this structure. That is only an estimate, and may be too wide, since VASP's band edges weren't searched for. The least direct gap with it is estimated in the same way. The coupling can't be added in our DFT code, since our PAW files with 4f electrons in the core are only scalar-relativistic.", "The remaining notes are on the crystal's structure and ground state.", "The ground state's band edges weren't searched for again with spin–orbit coupling, so its gap with that may be too wide."]}, "run_times": {"this_property": ["Our DFT code, HSE06 single point with band energies (10 atoms, 3×3×3 k-mesh, bands at 5 k-points): 27 s on 16 vCPUs (Intel Xeon)."]}}